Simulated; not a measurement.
{"formula": "ZrCo6Zn6", "space_group": "Immm", "property": "magnetocrystalline anisotropy and orbital moments", "method": {"name": "r²SCAN with spin–orbit coupling, in the projected form, by second variation, summed by tetrahedra, without the spins' canting", "program": "dft", "known_error": "On 20 ferromagnetic metals in our tests, given their measured structures and orders, it had the measured easy direction for 16 and the anisotropy constant within a factor of two for 10, but another order can reverse its sign. r²SCAN has no unique form for spins that can tilt. On 60 random magnets with small cells, in the DFT code but with smearing, older PAW data and coarser k-meshes, the spin–orbit part in its multicollinear form, which we trust less, differed from the projected form's by a median of 21%, and had the other sign for 6."}, "notes": ["The anisotropy field is 2K/M, the magnetic hardness is √(K/μ₀M²), and the bound on the energy product is for a coercivity as large as that field.", "The anisotropy is for 0 K, and includes the dipolar energy. We haven't tested the orbital moments against measurements.", "An element's sites are numbered as they come in the structure.", "The remaining notes are on the crystal's structure and ground state.", "r²SCAN puts the magnetic metals Cr, Fe and Co too low in energy beside many of their compounds, so one that has been made can seem unstable, most of all where that element is among its competing phases.", "r²SCAN can give a metal moments that are too large, or that the real one lacks, and can choose the wrong order."], "structure": {"cell": {"a": 4.816, "b": 8.381, "c": 8.453}, "sites": [["Zr", "2a", 0, 0, 0], ["Co", "4j", 0.5, 0, 0.2341], ["Co", "8k", 0.25, 0.25, 0.25], ["Zn", "4g", 0, 0.3473, 0], ["Zn", "4h", 0, 0.3053, 0.5], ["Zn", "4i", 0, 0, 0.3356]], "relaxed_in": "r²SCAN", "starting_structure": "a calculated one from the Alexandria database"}, "values": {"anisotropy_constant_MJ_per_m3": 0.21, "anisotropy_energy_meV_per_magnetic_atom": 0.037, "easy_axis": "c", "hard_axis": "b", "direction_is_clear_of_the_k_point_error": true, "anisotropy_field_T": 0.8, "magnetic_hardness_parameter": 0.79, "bound_on_the_energy_product_kJ_per_m3": 83, "spin_magnetisation_T": 0.65, "orbital_moments_μB": {"spins along c": {"Zr": 0.0, "Co1": 0.08, "Co2": 0.077, "Zn1": 0.001, "Zn2": 0.0, "Zn3": -0.002}, "spins along a": {"Zr": -0.003, "Co1": 0.071, "Co2": 0.074, "Zn1": -0.002, "Zn2": -0.002, "Zn3": -0.002}}}, "ground_state": {"method": "r²SCAN", "program": "dft", "energy_above_hull_meV_per_atom": 19, "magnetic_order": "ferromagnetic"}, "notes_on_the_results": {"notes": ["Spin–orbit coupling is added to the collinear state by second variation. In r²SCAN the spin moments within atomic spheres are Zr 0.04, Co1 1.72, Co2 1.70 μB.", "The easiest direction is c. Spins along a cost 0.0365 meV per magnetic atom more, and along b, the hardest, 0.0515. The barrier between the first two is K = 0.206 MJ/m³, to within about 0.023 from the k-points and how they are summed.", "In meV per magnetic atom, the energy along a less that along c is made of +0.063 from spin–orbit coupling in second variation with smearing, −0.001 from removing the smearing and −0.026 from the dipolar fields between the atoms (without a sample's shape). Half the change in each element's spin–orbit energy is Zr −0.008, Co +0.106, Zn −0.035. That splits what two elements cause together equally between them, and would add up to the first part if second order were exact.", "Orbital moments are means over a site's atoms, projected on orthogonalised (Löwdin) atomic orbitals, in second variation, and positive where parallel to the atom's spin.", "The dipolar part is summed over the spin density of the run without spin–orbit coupling. It leaves out each atom's field on itself, taking an atom to be all the points that lie nearest to it.", "In its projected form, r²SCAN sees the spin density only along the direction that is being tested, so a tilt of the spins away from that direction has no exchange field. Symmetry lets the spins cant when they lie along some of these directions. The projected form leaves out the energy of that canting, which can exceed the whole anisotropy, and reverse its sign.", "The finest k-mesh has 2,880 points. The directions' energies are summed on it by tetrahedra, which have no smearing but converge more slowly with the k-mesh. The density, the spin and orbital moments and the elements' shares have a Gaussian smearing of 0.1 eV. The PAW data and the cutoff, of 561 eV, are the defaults of the DFT code."]}, "run_times": {"this_property": ["r²SCAN single point (13 atoms, 360 k-points, spin-polarised): 32 s on 8 vCPUs (Intel Xeon).", "NumPy and SciPy, dipolar sum over the spin density: 6 s on 8 vCPUs (Intel Xeon).", "r²SCAN single point with force-theorem magnetic anisotropy, continued from the converged state (13 atoms, 360 k-points, 2,880-point k-mesh for the non-self-consistent bands, spin-polarised): 10 min on 8 vCPUs (Intel Xeon).", "Together these used 85 vCPU-minutes."]}}